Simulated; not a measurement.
{"layers_of": "C", "formula": "C", "series": "Only the coverage changes.", "face": "tetragonal WSi₂(112)", "about": "Part of a network of reactions for the thermal atomic layer deposition of WSi2 on itself. The slab was cut from the crystal at rev-vdW-DF2's lattice (a = 3.226, c = 7.858 Å), and is 8.4 Å thick, with its lowest 57% of atoms held and Si outermost. In rev-vdW-DF2 it had the lowest surface energy of 19 endings of 9 low-index faces that aren't polar, each in its smallest cell, at chemical potentials midway between those of the film's equilibria with its two neighbouring solids. In rev-vdW-DF2's tests of this slab with Cl, CO and an adatom, a finer k-mesh than the energies' moved an energy of adsorption by up to 0.005 eV (0.3%), a wider cell (where the site was the same) by 0.04 eV (2.4%), and more held layers by 0.09 eV (5.5%), where the percentages are of those energies' mean size. Its outer atoms shift off their symmetric places, in patterns that lie within 0.02 eV a cell of one another. The film is taken to be this form of the crystal, though it may grow in another, or be amorphous.", "method": "Plane-wave PAW DFT in our DFT code. rev-vdW-DF2 made the structures and vibrations, from starts that learned potentials proposed, and r²SCAN+rVV10, optB88-vdW and RPBE are single points on those structures. optB88-vdW is close kin to rev-vdW-DF2, so their agreement shows little. RPBE has no dispersion, so it binds large fragments too weakly, to the slab and to each other. A star marks what is adsorbed. Energies are electronic, with no zero-point energy unless they say so. PET-MAD ran with D3 dispersion. The slab is W24Si60, with its lowest 48 atoms held, in a cell of 1.24 nm² by 22.5 Å, with a dipole correction. Its k-mesh is 2×2 shifted for structures and 3×3 for energies, which are extrapolated from a Gaussian smearing of 0.2 eV. Each energy had a search for lower electronic states. rev-vdW-DF2's also tested for a magnet, and the other methods have spin only where it found one. Each layer is the lowest that was found with every copy whole and touching the slab, and with no atom of the slab over about 1.8 Å from its site. It has to repeat with the cell, so an order that doesn't fit is missed. Copies may not come within bonding distance, of about 1.25 single bonds, except by metal, Si or B atoms, or as bare P. Nothing here tests a layer against breaking up, or against a compound of the film.", "known_errors": ["Against 9 binding energies of H, O and small molecules on Ru, Rh and Ir, derived from measurements, the mean absolute error was 0.33 eV (29% of the mean size) in rev-vdW-DF2, 0.49 (43%) in r²SCAN+rVV10, 0.33 (29%) in optB88-vdW and 0.29 (25%) in RPBE. In rev-vdW-DF2, all of them were too strong. RPBE's error is mostly that of NH₃ and two alkanes, which it binds too weakly or not at all. In rev-vdW-DF2, 7 differences between them of over 0.2 eV (0.61 on average) were 25% off, and 100% had the right sign. So rev-vdW-DF2 missed our pass mark (0.2 eV and 25%, with differences under 50% off and 85% right in sign). Trends between faces are barely tested. No measured case had a halogen, a precursor or a large ligand, or was on Mo or a compound.", "Against the 7 densest layers seen in vacuum on Ru and Rh, the mean absolute error was 0.10 of a layer (17% of the mean size) in rev-vdW-DF2, 0.14 (23%) in r²SCAN+rVV10, 0.10 (17%) in optB88-vdW and 0.08 (14%) in RPBE. Ours end where one more molecule binds by under 30 kT, partly at assumed temperatures, and Cl's and Br's were 56% and 31% too dense in rev-vdW-DF2, though slow sticking may limit the measured ones. Against 2 measured falls of binding with coverage on Ru, the mean absolute error was 0.18 eV (41% of the mean size) in rev-vdW-DF2, 0.15 (34%) in r²SCAN+rVV10, 0.18 (40%) in optB88-vdW and 0.07 (16%) in RPBE. So rev-vdW-DF2 met our pass mark (20% in the layers, and 0.2 eV and 50% in the falls). No measured case was of a large ligand, or on Mo or a compound.", "For 42 random fragments and faces, a search twice as long from another seed differed by 0.010 eV a copy on average over 216 counts (4% of their mean change with coverage), and 0.24 at worst, where no atom of the slab had moved by over 0.8 Å. Where one had, it was 0.037 eV a copy on average over 69 counts (11% of their mean change with coverage), and 0.23 at worst.", "In 54 random cases with no spin in the narrower cells, VASP's r²SCAN+rVV10 gave the changes in a copy's mean energy with coverage within 0.011 eV of this program's on average (2.4% of their mean size), and 0.05 eV at worst."], "search": "At each count the learned potential PET-MAD began 64 to 128 relaxations, of ordered and random arrangements and of changes to the lowest. Another learned potential also ranked the lowest, with short anneals. DFT relaxed up to 4 of each count, and a lower one may exist.", "reaction": "CH4(g) → C* + 2 H2(g)", "how_to_read": "A further copy's energy is the mean for those added since the row before. Structures have z from the clean slab's highest atom. Only the last listed copy vibrates, with everything else still, and it needn't be a typical one.", "clean_face_in_rev-vdW-DF2": {"sides_Å": [[12.88, 0.0], [-3.26, 9.66]], "repeats_of_its_smallest_cell": 6, "work_function_eV": 4.63, "highest_atoms_Å": "Si 4.67 4.68 -1.62; Si 7.90 1.46 -1.62; Si 11.11 4.68 -1.62; Si 1.46 1.46 -1.62; Si 1.44 7.89 -1.62; Si 7.88 7.90 -1.62; W 7.12 3.92 -1.21; W 10.36 0.70 -1.21; W 0.68 3.92 -1.21; W 3.92 0.70 -1.21; W 3.89 7.14 -1.21; W 10.33 7.14 -1.21; Si 6.29 6.27 -0.50; Si 9.53 3.05 -0.50; Si -0.15 6.27 -0.50; Si 3.09 3.05 -0.50; Si 3.06 9.49 -0.50; Si 9.50 9.49 -0.50; Si 5.70 2.22 0.00; Si 5.67 8.66 0.00; Si 12.14 2.22 0.00; Si -0.76 8.66 0.00; Si 2.47 5.44 0.00; Si 8.91 5.44 0.00"}, "layers": [{"copies": 1, "per_nm²": 0.8, "each_further_copy_eV": {"rev-vdW-DF2": 2.14, "r²SCAN+rVV10": 2.36, "optB88-vdW": 2.09, "RPBE": 2.46, "range": "0.37 eV, 16% of their mean size (0.27 eV without RPBE)", "signs": "agree"}, "in_rev-vdW-DF2": {"copies_by_their_bonds": {"C to 2 Si and 1 W": 1}, "bonds_to_the_slab_Å": {"C–Si": "1.80 to 1.81", "C–W": "2.09"}, "mean_bader_charge_e": -1.98, "work_function_eV": 4.68, "largest_move_of_a_slab_atom_Å": 0.47, "the_last_copy's_wavenumbers_cm-1": "456 513 792", "structure_Å": "C -2.43 8.53 0.43"}}, {"copies": 3, "per_nm²": 2.4, "mean_of_all_copies_eV": {"rev-vdW-DF2": 2.1, "r²SCAN+rVV10": 2.32, "optB88-vdW": 2.04, "RPBE": 2.46}, "in_rev-vdW-DF2": {"copies_by_their_bonds": {"C to 2 Si and 1 W": 2, "C to 4 Si": 1}, "bonds_to_the_slab_Å": {"C–Si": "1.83 to 2.09", "C–W": "2.05 to 2.06"}, "to_the_nearest_other_copy_Å": "3.10 to 3.12", "mean_bader_charge_e": -2.1, "work_function_eV": 4.67, "largest_move_of_a_slab_atom_Å": 0.88, "the_last_copy_is_bonded": "C to 2 Si and 1 W", "the_last_copy's_wavenumbers_cm-1": "416 495 747", "structure_Å": "C 7.18 7.21 0.40; C 8.45 4.37 0.30; C 4.35 8.47 0.28"}}, {"copies": 6, "per_nm²": 4.8, "mean_of_all_copies_eV": {"rev-vdW-DF2": 2.21, "r²SCAN+rVV10": 2.42, "optB88-vdW": 2.15, "RPBE": 2.55}, "in_rev-vdW-DF2": {"copies_by_their_bonds": {"C to 2 Si and 1 W": 4, "C to 4 Si": 1, "C to 3 Si": 1}, "bonds_to_the_slab_Å": {"C–Si": "1.79 to 2.13", "C–W": "2.02 to 2.08"}, "to_the_nearest_other_copy_Å": "2.95 to 3.31", "mean_bader_charge_e": -2.12, "work_function_eV": 4.84, "largest_move_of_a_slab_atom_Å": 1.08, "the_last_copy_is_bonded": "C to 2 Si and 1 W", "the_last_copy's_wavenumbers_cm-1": "490 512 792", "structure_Å": "C 0.69 0.81 0.42; C -1.33 7.80 0.27; C 4.23 8.47 0.37; C 10.68 2.03 0.35; C 6.90 7.01 0.87; C 0.82 5.28 0.43"}}, {"copies": 9, "per_nm²": 7.2, "mean_of_all_copies_eV": {"rev-vdW-DF2": 2.24, "r²SCAN+rVV10": 2.45, "optB88-vdW": 2.16, "RPBE": 2.57}, "in_rev-vdW-DF2": {"copies_by_their_bonds": {"C to 2 Si and 1 W": 6, "C to 3 Si": 3}, "bonds_to_the_slab_Å": {"C–Si": "1.80 to 1.83", "C–W": "2.05"}, "to_the_nearest_other_copy_Å": "3.06", "mean_bader_charge_e": -2.13, "work_function_eV": 5.12, "largest_move_of_a_slab_atom_Å": 0.95, "the_last_copy_is_bonded": "C to 2 Si and 1 W", "the_last_copy's_wavenumbers_cm-1": "444 541 776", "structure_Å": "C 6.97 7.00 0.89; C 3.77 3.78 0.89; C 0.56 0.56 0.89; C -1.23 7.59 0.34; C 8.45 4.38 0.34; C 5.24 1.16 0.34; C 1.13 5.25 0.34; C 10.80 2.03 0.35; C 4.34 8.47 0.34"}}, {"copies": 10, "per_nm²": 8.0, "mean_of_all_copies_eV": {"rev-vdW-DF2": 2.14, "r²SCAN+rVV10": 2.34, "optB88-vdW": 2.08, "RPBE": 2.51}, "in_rev-vdW-DF2": {"copies_by_their_bonds": {"C to 2 Si and 1 W": 6, "C to 4 Si": 2, "C to 4 Si and 1 W": 2}, "bonds_to_the_slab_Å": {"C–Si": "1.77 to 2.12", "C–W": "2.05 to 2.38"}, "to_the_nearest_other_copy_Å": "2.76 to 3.13", "copies_under_a_slab_atom": 2, "mean_bader_charge_e": -2.2, "work_function_eV": 4.63, "largest_move_of_a_slab_atom_Å": 1.6, "the_last_copy_is_bonded": "C to 2 Si and 1 W", "the_last_copy's_wavenumbers_cm-1": "350 492 960", "structure_Å": "C 0.77 7.24 0.35; C 3.87 1.99 0.61; C 4.29 8.48 0.24; C 10.30 1.99 0.61; C -2.15 8.48 0.24; C 7.21 7.24 0.35; C 7.22 1.88 0.07; C 8.21 4.40 0.61; C 0.78 1.88 0.07; C 1.77 4.40 0.61"}}, {"copies": 11, "per_nm²": 8.8, "mean_of_all_copies_eV": {"rev-vdW-DF2": 2.21, "r²SCAN+rVV10": 2.4, "optB88-vdW": 2.14, "RPBE": 2.56}, "in_rev-vdW-DF2": {"copies_by_their_bonds": {"C to 2 Si and 1 W": 6, "C to 4 Si and 1 W": 2, "C to 3 Si": 1, "C to 4 Si": 1, "C to 3 Si and 1 W": 1}, "bonds_to_the_slab_Å": {"C–Si": "1.77 to 2.06", "C–W": "1.99 to 2.44"}, "to_the_nearest_other_copy_Å": "2.69 to 3.15", "copies_under_a_slab_atom": 2, "mean_bader_charge_e": -2.2, "work_function_eV": 4.72, "largest_move_of_a_slab_atom_Å": 1.7, "the_last_copy_is_bonded": "C to 3 Si and 1 W", "the_last_copy's_wavenumbers_cm-1": "477 495 805", "structure_Å": "C 0.42 6.97 0.75; C 3.88 1.89 0.62; C 4.35 8.40 0.31; C 10.30 1.96 0.64; C -2.23 8.53 0.39; C 7.37 7.16 0.29; C 7.22 1.73 0.05; C 7.96 4.20 0.80; C 0.81 1.86 0.07; C 1.88 4.36 0.63; C 10.45 5.52 -0.03"}}, {"copies": 12, "per_nm²": 9.6, "mean_of_all_copies_eV": {"rev-vdW-DF2": 2.42, "r²SCAN+rVV10": 2.63, "optB88-vdW": 2.37, "RPBE": 2.78}, "in_rev-vdW-DF2": {"copies_by_their_bonds": {"C to 3 Si and 1 W": 5, "C to 2 Si and 1 W": 5, "C to 4 Si": 1, "C to 4 Si and 1 W": 1}, "bonds_to_the_slab_Å": {"C–Si": "1.78 to 2.13", "C–W": "2.00 to 2.58"}, "to_the_nearest_other_copy_Å": "2.64 to 3.16", "copies_under_a_slab_atom": 3, "mean_bader_charge_e": -2.12, "work_function_eV": 4.81, "largest_move_of_a_slab_atom_Å": 1.64, "the_last_copy_is_bonded": "C to 2 Si and 1 W", "the_last_copy's_wavenumbers_cm-1": "350 366 768", "structure_Å": "C -1.80 8.25 0.96; C 10.54 2.16 0.41; C 4.07 8.52 0.32; C 0.41 0.92 0.28; C 3.59 1.89 0.65; C 7.11 5.04 0.64; C 7.41 8.69 0.08; C 7.25 1.87 -0.10; C 0.47 5.58 0.31; C 10.40 5.19 -0.05; C 3.98 5.08 0.21; C 0.63 8.55 -0.23"}}], "denser_layers": "With 13 copies PET-MAD's relaxations left no such layer: two copies came within bonding distance (32 starts). DFT didn't try that count. So the last row is where the search ended, and a real layer may saturate before or after it.", "unevenness": "In rev-vdW-DF2 these counts lie above patches of a thinner and a denser layer: 6 (0.48 eV a cell), 9 (0.86 eV a cell). Either the copies gather into islands, or the denser layer rebuilds the face, or the cell or the search missed a lower arrangement.", "doubts": ["Some of these results are doubtful; see the notes after them."], "notes_on_the_results": {"doubts": ["With 3, 6, 9, 10, 11, 12 in the cell, atoms of the slab move by up to 1.7 Å, which the listed structures don't show. So those energies include a lifting of atoms or a rebuilding of the face, which wasn't searched for itself. They can lie several eV a cell above the lowest, so no further copy's energy is listed between such a row and the next."]}, "run_times": ["a search for a fragment's layers with the learned potential PET-MAD (102 atoms): 2,190 s on 16 vCPUs (AMD EPYC).", "anneals by molecular dynamics, and relaxations with a learned potential, and not DFT, 7 runs (85 to 96 atoms): 93 to 107 s each on one shared H100.", "relaxations with a learned potential, and not DFT, 7 runs (85 to 96 atoms): 1 to 2 s each on one shared H100.", "rev-vdW-DF2 relaxation of a slab in our DFT code, 25 runs (84 to 96 atoms): 26 to 135 s each on 16 vCPUs (AMD EPYC).", "rev-vdW-DF2 single point on a slab in our DFT code, with a search for lower electronic states, 9 runs (84 to 96 atoms): 18 to 353 s each on 16 vCPUs (AMD EPYC).", "r²SCAN+rVV10 single point on a slab in our DFT code, with a search for lower electronic states, 8 runs (84 to 96 atoms): 68 to 161 s each on 16 vCPUs (AMD EPYC).", "optB88-vdW single point on a slab in our DFT code, with a search for lower electronic states, 8 runs (84 to 96 atoms): 23 to 63 s each on 16 vCPUs (AMD EPYC).", "RPBE single point on a slab in our DFT code, with a search for lower electronic states, 8 runs (84 to 96 atoms): 18 to 56 s each on 16 vCPUs (AMD EPYC).", "rev-vdW-DF2 force constants of an adsorbate by finite differences in our DFT code, 7 runs (85 to 96 atoms): 78 to 153 s each on 16 vCPUs (AMD EPYC)."]}